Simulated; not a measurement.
{"series": "ZrCp2Cl* (Cp is cyclopentadienyl, C5H5), on the clean faces of conductors", "what_changes": "the face", "about": "These values are gathered from the members' own records, and the series may have further members that aren't given here. A pair of members is compared in the methods that have both. The methods disagree on it if two put it in opposite orders, each by more than any stated margin, and it's otherwise too close to tell if one is within that margin. Signs are counted likewise. A percentage is null where the mean size is within the margin. Agreement between methods doesn't show that they're right.", "quantities": [{"quantity": "the energy of Zr(solid) + 10 CH4(g) + HCl(g) → ZrCp2Cl* + 15.5 H2(g), in eV", "methods_and_checks": ["Plane-wave PAW DFT. rev-vdW-DF2 made the structures and vibrations, from starts that learned potentials proposed, and r²SCAN+rVV10, optB88-vdW and RPBE are single points on those structures. optB88-vdW is close kin to rev-vdW-DF2, so their agreement shows little, and RPBE has no dispersion, so it binds large fragments too weakly. A star marks what is adsorbed. Each fragment is alone in its cell on a clean face, where a film that grows is crowded and rough. Energies are electronic, with no zero-point energy unless they say so. Against 9 binding energies of H, O and small molecules on Ru, Rh and Ir, derived from measurements, the mean absolute error was 0.33 eV (29% of the mean size) in rev-vdW-DF2, 0.49 (43%) in r²SCAN+rVV10, 0.33 (29%) in optB88-vdW and 0.29 (25%) in RPBE. In rev-vdW-DF2, all of them were too strong. RPBE's error is mostly that of NH₃ and two alkanes, which it binds too weakly or not at all. In rev-vdW-DF2, 7 differences between them of over 0.2 eV (0.61 on average) were 25% off, and 100% had the right sign. So rev-vdW-DF2 missed our pass mark (0.2 eV and 25%, with differences under 50% off and 85% right in sign). Trends between faces are barely tested. No measured case had a halogen, a precursor or a large ligand, or was on Mo or a compound. In all 26 whole reactions that were checked against tabulated enthalpies (of metal halides, carbonyls and RuO₄), all four methods put the way from the gaseous precursor to the film too far uphill, by a mean 1.6 to 1.9 eV a molecule (47% to 57% of the mean size). Their spread doesn't show this error, and how it's shared among the steps is unknown."], "members": [{"member": "D0₂₃-ZrAl₃(110)", "note": "In DFT 1 of its 4 starts didn't stay whole, and the lowest of those became ZrCpCl* + (Cp)*, so this minimum may be a high and short-lived one, whose energy is no guide to how strongly the face binds it.", "rev-vdW-DF2": 6.84, "r²SCAN+rVV10": 8.0, "optB88-vdW": 6.59, "RPBE": 9.48}, {"member": "ZrSi₂(021)", "rev-vdW-DF2": 6.75, "r²SCAN+rVV10": 7.86, "optB88-vdW": 6.51, "RPBE": 9.75}], "agreement": {"margin": 0.05, "all methods but RPBE": {"on_each_member's_sign": {"agree": 2, "disagree": 0}, "on_each_pair's_order": {"agree": 1, "disagree": 0}}, "all methods": {"on_each_member's_sign": {"agree": 2, "disagree": 0}, "on_each_pair's_order": {"agree": 0, "disagree": 1}}, "r²SCAN+rVV10 against rev-vdW-DF2": {"on_each_member's_sign": {"agree": 2, "disagree": 0}, "on_each_pair's_order": {"agree": 1, "disagree": 0}, "mean_difference": 1.14, "mean_absolute_difference_as_percent_of_the_mean_size": 16.7, "mean_absolute_difference_in_changes_between_members_as_percent_of_their_mean_size": 55.6}, "optB88-vdW against rev-vdW-DF2": {"on_each_member's_sign": {"agree": 2, "disagree": 0}, "on_each_pair's_order": {"agree": 1, "disagree": 0}, "mean_difference": -0.245, "mean_absolute_difference_as_percent_of_the_mean_size": 3.6, "mean_absolute_difference_in_changes_between_members_as_percent_of_their_mean_size": 11.1}, "RPBE against rev-vdW-DF2": {"on_each_member's_sign": {"agree": 2, "disagree": 0}, "on_each_pair's_order": {"agree": 0, "disagree": 1}, "mean_difference": 2.82, "mean_absolute_difference_as_percent_of_the_mean_size": 41.5, "mean_absolute_difference_in_changes_between_members_as_percent_of_their_mean_size": 400.0}}}]}